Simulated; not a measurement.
{"step": "CH3N(CH3)CH2CH* → N(CH3)2* + CH2CH*", "face": "NiSi(010)", "about": "Part of a network of reactions for the thermal atomic layer deposition of NiSi on itself. The slab was cut from the crystal at rev-vdW-DF2's lattice (a = 5.156, b = 3.364, c = 5.600 Å), and is 6.7 Å thick, with its lowest 40% of atoms held and Ni and Si outermost. In rev-vdW-DF2 its surface energy is 16% above that of the lowest face that was tried, (111), at chemical potentials midway between those of the film's equilibria with its two neighbouring solids. In rev-vdW-DF2's tests of this slab with Cl, CO and an adatom, a finer k-mesh than the energies' moved an energy of adsorption by up to 0.01 eV (0.9%), a wider cell (where the site was the same) by 0.05 eV (3.9%), and more held layers by 0.03 eV (2.3%), where the percentages are of those energies' mean size. Large adsorbates in the wide cell also shift the top atoms sideways, by up to 0.5 Å, which those tests don't cover. ", "method": "Plane-wave PAW DFT in our DFT code. rev-vdW-DF2 made the structures and vibrations, from starts that learned potentials proposed, and r²SCAN+rVV10, optB88-vdW and RPBE are single points on those structures. optB88-vdW is close kin to rev-vdW-DF2, so their agreement shows little, and RPBE has no dispersion, so it binds large fragments too weakly. A star marks what is adsorbed. Each fragment is alone in its cell on a clean face, where a film that grows is crowded and rough. Energies are electronic, with no zero-point energy unless they say so. The slab is Ni40Si40, with its lowest 32 atoms held, in a cell of 1.16 nm² by 22.5 Å, with a dipole correction. Its k-mesh is 2×2 shifted for structures and 3×3 shifted for energies, which are extrapolated from a Gaussian smearing of 0.2 eV. Each energy had a search for lower electronic states. rev-vdW-DF2's also tested for a magnet, and the other methods have spin only where it found one. Wavenumbers are with the slab held still, so by the reduced mass the stretch of a bond to one of its atoms is too low, by up to about half where that atom is much the lighter. Reactants and products are each at their lowest found, and apart, from runs that aren't among those timed here. Atoms count as bonded within 1.22 times the sum of their covalent radii plus 0.1 Å, and hollows of different stacking aren't told apart.", "search": "The learned potential PET-MAD began 18 scans and 40 guesses with the bonds half made, and refined the lowest, which it also tried at 24 other places. Another learned potential climbed from 32 copies of the lowest tops. DFT tried 3 of the lowest paths, and a lower one may exist. Moves between sites and conformers are taken to be faster than the step. One calculator jumped between all these structures, which is the likely cause of any warning on its trajectory's energy.", "known_errors": ["Against 15 barriers of small molecules on Ru, Rh, Ir and NiAl, derived from measurements (three are those of functionals that match molecular beams, one of them RPBE), the mean absolute error was 0.41 eV (46% of the mean size) in rev-vdW-DF2, 0.50 (55%) in r²SCAN+rVV10, 0.35 (39%) in optB88-vdW and 0.16 (18%) in RPBE. On average rev-vdW-DF2 put the 7 from the gas 0.56 eV (77%) too low, the 5 splittings on the surface 0.29 eV (31%) too low and the 3 recombinations 0.28 eV (22%) too high. In rev-vdW-DF2, 29 differences between them of over 0.2 eV (0.87 on average) were 58% off, and 86% had the right sign. So rev-vdW-DF2 missed our pass mark (0.2 eV and 25%, with differences under 50% off and 85% right in sign). RPBE met it. Trends between faces are barely tested. No measured case had a halogen, a precursor or a large ligand, or was on Mo or a silicide.", "A random 162 steps were searched again on PET-MAD alone, about three times as hard and from another seed. In rev-vdW-DF2 its top was over 0.1 eV lower (about 14% of a typical barrier) in 24, and that much higher in 11. Only 10 of the lower ones were converged saddles that lead to the products, and those were at most 0.5 eV lower.", "As a test of the program alone, VASP made r²SCAN+rVV10 single points on the same structures for 1099 steps of smaller fragments without spin. Its barriers differed from our DFT code's by a mean 0.004 eV (0.6% of their mean size), and by at most 0.03."], "outcome": "The top is a saddle that was converged on DFT's forces, with a negative curvature along its mode. DFT relaxations from its two sides gave the structures before and after it. Those could stop at 0.05 eV/Å, so either may be a shelf and no true minimum.", "top_above_the_reactants_eV": {"rev-vdW-DF2": 0.9, "r²SCAN+rVV10": 0.95, "optB88-vdW": 0.85, "RPBE": 0.99, "range": "0.14 eV, 15% of their mean size (0.10 eV without RPBE)"}, "reaction_energy_eV": {"rev-vdW-DF2": -0.42, "r²SCAN+rVV10": -0.57, "optB88-vdW": -0.39, "RPBE": -0.25, "range": "0.32 eV, 79% of their mean size (0.18 eV without RPBE)", "signs": "agree"}, "rates": {"about": "By transition-state theory, at kT/h over the highest in free energy of the top and the two sides, with no tunnelling, diffusion or count of equivalent paths. Where two fragments meet, a constant is per site, and is to be multiplied by both coverages. The adsorbate's atoms vibrate harmonically on a rigid slab, with imaginary modes and those under 50 cm⁻¹ raised to that, which understates the entropy of what is loosely bound.", "°C": [200, 300, 400], "forward": {"rev-vdW-DF2_zero_point_change_to_the_top_eV": -0.16, "rev-vdW-DF2_prefactor_over_the_top_at_300_°C_per_s": "4.5e+13", "log10_rate_constant_per_s": {"rev-vdW-DF2": [5.6, 7.1, 8.2], "r²SCAN+rVV10": [5.0, 6.7, 7.8], "optB88-vdW": [6.2, 7.6, 8.6], "RPBE": [4.6, 6.3, 7.5], "range": [1.6, 1.3, 1.1], "range_without_RPBE": [1.2, 0.9, 0.8]}}, "backward": {"rev-vdW-DF2_zero_point_change_to_the_top_eV": -0.01, "rev-vdW-DF2_prefactor_over_the_top_at_300_°C_per_s": "1.6e+13", "log10_rate_constant_per_s": {"rev-vdW-DF2": [-0.8, 1.6, 3.4], "r²SCAN+rVV10": [-3.0, -0.1, 1.9], "optB88-vdW": [0.0, 2.4, 4.0], "RPBE": [-0.1, 2.3, 3.9], "range": [3.0, 2.5, 2.1], "range_without_RPBE": [3.0, 2.5, 2.1]}}}, "in_rev-vdW-DF2": {"apart": {"CH3N(CH3)CH2CH*": "C to 2 Si; N to 1 Ni", "N(CH3)2*": "N to 2 Si", "CH2CH*": "C to 1 Ni and 2 Si; C to 1 Si"}, "along_the_path": {"before": {"eV_against_the_top_on_the_structures_mesh": -0.67, "parting_C3–N6_Å": 1.53, "bonded": "C to 2 Si; N to 1 Si"}, "top": {"eV_against_the_top_on_the_structures_mesh": 0.0, "parting_C3–N6_Å": 2.35, "bonded": "C to 2 Si; N to 1 Si"}, "after": {"eV_against_the_top_on_the_structures_mesh": -0.73, "parting_C3–N6_Å": 3.34, "bonded": "C to 2 Si; C to 1 Ni and 1 Si; N to 1 Si"}}, "at_the_top": {"bonds_to_the_slab_Å": {"C1–Si(s)": [2.0, 2.07], "N6–Si(s)": [1.83]}, "own_bonds_Å": {"C1–C3": 1.41, "N6–C7": 1.47, "N6–C11": 1.46}, "bader_charge_e": -1.43, "bader_charges_e": {"C1": -0.95, "C3": -0.0, "N6": -1.28, "C7": 0.3, "C11": 0.32}, "work_function_eV": {"clean": 5.01, "with_it": 4.02}, "largest_move_of_a_slab_atom_Å": 0.36, "wavenumbers_cm-1": "139i 93 117 143 172 208 233 256 276 278 318 334 451 492 627 895 918 937 979 1015 1064 1113 1119 1183 1197 1215 1371 1387 1398 1416 1421 1434 1446 2846 2877 2900 2908 2958 2961 2988 2992 3060", "structure_Å": "C1 0.00 0.00 1.44; H2 -0.76 -0.41 2.12; C3 0.97 0.81 2.07; H4 0.99 0.93 3.16; H5 1.92 1.06 1.57; N6 0.78 3.15 1.88; C7 1.85 3.49 2.82; H8 1.66 3.01 3.80; H9 2.82 3.13 2.43; H10 1.93 4.58 2.97; C11 -0.53 3.49 2.45; H12 -0.63 4.58 2.60; H13 -0.66 2.99 3.42; H14 -1.34 3.17 1.77; Si(s) 0.98 -1.24 0.10; Si(s) -0.95 0.93 -0.05; Si(s) 1.19 3.56 0.14"}}, "run_times": ["a search for a fragment's poses with the learned potential PET-MAD (94 atoms): 759 s on 16 vCPUs (AMD EPYC).", "a search for a step's saddles with the learned potential PET-MAD (94 atoms): 1,066 s on 16 vCPUs (Intel Xeon).", "rev-vdW-DF2 search for a saddle and its ends in our DFT code, with the learned potential PET-MAD choosing the steps (94 atoms): 800 s on 16 vCPUs (AMD EPYC).", "rev-vdW-DF2 relaxation of a slab in our DFT code (80 atoms): 40 s on 16 vCPUs (Intel Xeon).", "rev-vdW-DF2 single point on a slab in our DFT code, with a search for lower electronic states, 3 runs (80 to 94 atoms): 25 to 997 s each on 16 vCPUs (AMD EPYC, Intel Xeon).", "r²SCAN+rVV10 single point on a slab in our DFT code, with a search for lower electronic states, 2 runs (80 to 94 atoms): 243 to 345 s each on 16 vCPUs (Intel Xeon).", "optB88-vdW single point on a slab in our DFT code, with a search for lower electronic states, 2 runs (80 to 94 atoms): 48 to 145 s each on 16 vCPUs (Intel Xeon).", "RPBE single point on a slab in our DFT code, with a search for lower electronic states, 2 runs (80 to 94 atoms): 28 to 43 s each on 16 vCPUs (AMD EPYC).", "searches for saddles and their ends with a learned potential, and not DFT (94 atoms): 21 s on one shared H100.", "rev-vdW-DF2 force constants of an adsorbate by finite differences in our DFT code, 3 runs (94 atoms): 383 to 1,027 s each on 16 vCPUs (AMD EPYC, Intel Xeon)."]}